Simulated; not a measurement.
{"formula": "NpBr3", "space_group": "Cmcm", "property": "magnetic ground state among collinear orders", "method": {"name": "r²SCAN+rVV10", "program": "dft", "known_error": "On compounds of Ce, Yb and the actinides in our tests, it told rightly whether a magnet has a net moment or is an antiferromagnet in 29 of 41, and gave moments to 30 of 43 that have no magnetic order."}, "notes": ["The moments are spins alone, and a site's is that within a sphere whose radius is about 0.4 of its atom's shortest bond.", "The values with spin–orbit coupling rest on a further run, with no atom moved and the spins started along c. All the others leave it out.", "A partly filled 5f shell has several states in r²SCAN, and a calculation can end in one that is up to 0.1 eV per atom above the lowest, with another gap and another ranking of the magnetic orders.", "The moments on neptunium are the spins alone, without the orbital moment, which opposes the spin and is usually as large or larger. The real moments on neptunium, and their order, may be quite different, or they may vanish.", "The fillings of the 5f orbitals in these states weren't compared, so some of the difference between them may not be a coupling of the spins.", "r²SCAN puts the filled 5f levels of neptunium too high and the empty ones too low, so the real gap may be much wider than r²SCAN's, as it was by 1.5 to 2 eV in our tests of three dioxides.", "With spin–orbit coupling a gap in r²SCAN+rVV10 is usually too narrow, so it needn't be nearer the real one than the gap without."], "caution": "Some of these results are doubtful; see the notes after them.", "values": {"magnetic_order": "antiferromagnetic", "kind_of_order_is_decided_in_this_method": true, "net_moment_μB_per_formula_unit": 0.0, "site_moments_μB": {"Np": [3.77, -3.77]}, "with_spin_orbit": {"sizes_of_spin_moments_μB": {"Np": 3.64}}, "without_it_on_the_same_k_points": {"sizes_of_spin_moments_μB": {"Np": 3.77}}, "list_of_orders": [{"order": "the ground state's order (spins opposed in none of the Np–Np pairs at 4.12 Å, half at 5.02 Å and none at 6.66 Å)", "energy_meV_per_magnetic_atom": -137}, {"order": "spins opposed in none of the Np–Np pairs at 4.12 Å, half at 5.02 Å and all at 6.66 Å", "energy_meV_per_magnetic_atom": -137}, {"order": "parallel spins", "energy_meV_per_magnetic_atom": 0}, {"order": "spins opposed in none of the Np–Np pairs at 4.12 Å, none at 5.02 Å and all at 6.66 Å", "energy_meV_per_magnetic_atom": 0.3}, {"order": "spins opposed in all of the Np–Np pairs at 4.12 Å, half at 5.02 Å and half at 6.66 Å", "energy_meV_per_magnetic_atom": 1.9}]}, "structure": {"cell": {"a": 4.128, "b": 12.625, "c": 9.15}, "sites": [["Np", "4c", 0, 0.2415, 0.25], ["Br", "4c", 0, 0.5786, 0.25], ["Br", "8f", 0, 0.1449, 0.565]], "relaxed_in": "r²SCAN+rVV10", "starting_structure": "a calculated one from the Materials Project"}, "ground_state": {"method": "r²SCAN+rVV10", "program": "dft", "energy_above_hull_meV_per_atom": 8}, "notes_on_the_results": {"notes": ["By their coarse meshes of k-points, the list's energies can be several meV off.", "The crystal lies 8 meV per atom above another structure of this formula, a measured one (COD 1536873) in space group P6_3/m.", "Spins are parallel out to 4.13 Å, and opposed in half of the Np–Np pairs at 5.02 Å and in none at 6.64 Å. The spins form (001) layers 4.6 Å apart, two up and two down.", "This is the lowest state found from seven collinear starts. The list's distances and energies, per Np, are from rougher runs with fewer k-points, on the structure relaxed from parallel spins. With the two compared states relaxed and with the full k-points, this state lies 140 meV per Np below parallel spins. The list leaves out further states, from +2.5 up.", "In its magnetic order, a distortion shifts atoms by up to 0.02 Å, which is averaged out in the structure that is given. Before that averaging, Np has 8 Br at 2.91 to 3.15 Å."]}}